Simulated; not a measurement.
{"step": "CH3NC* → CH2NC* + H*", "face": "IrAl(110)", "about": "Part of a network of reactions for the thermal atomic layer deposition of IrAl on itself. The slab was cut from the crystal at rev-vdW-DF2's lattice (a = 3.006 Å), and is 6.5 Å thick, with its lowest 50% of atoms held and Al and Ir outermost. In rev-vdW-DF2 it had the lowest surface energy, by only 1 to 3%, of 8 endings of 5 low-index faces that aren't polar, each in its smallest cell, at chemical potentials midway between those of the film's equilibria with its two neighbouring solids. In rev-vdW-DF2's tests of this slab with Cl, CO and an adatom, a finer k-mesh than the energies' moved an energy of adsorption by up to 0.04 eV (2.2%), a wider cell (where the site was the same) by 0.02 eV (1.0%), and more held layers by 0.08 eV (4.1%), where the percentages are of those energies' mean size.", "method": "Plane-wave PAW DFT in our DFT code. rev-vdW-DF2 made the structures and vibrations, from starts that learned potentials proposed, and r²SCAN+rVV10, optB88-vdW and RPBE are single points on those structures. optB88-vdW is close kin to rev-vdW-DF2, so their agreement shows little, and RPBE has no dispersion, so it binds large fragments too weakly. A star marks what is adsorbed. Each fragment is alone in its cell on a clean face, where a film that grows is crowded and rough. Energies are electronic, with no zero-point energy unless they say so. The slab is Al32Ir32, with its lowest 32 atoms held, in a cell of 1.02 nm² by 25 Å, with a dipole correction. Its k-mesh is 2×2 shifted for structures and 3×3 for energies, which are extrapolated from a Gaussian smearing of 0.2 eV. Each energy had a search for lower electronic states. rev-vdW-DF2's also tested for a magnet, and the other methods have spin only where it found one. Wavenumbers are with the slab held still, so by the reduced mass the stretch of a bond to one of its atoms is too low, by up to about half where that atom is much the lighter. Reactants and products are each at their lowest found, and apart, from runs that aren't among those timed here. Atoms count as bonded within 1.22 times the sum of their covalent radii plus 0.1 Å, and hollows of different stacking aren't told apart.", "search": "The learned potential PET-MAD began 18 scans and 40 guesses with the bonds half made, and refined the lowest, which it also tried at 24 other places. Another learned potential climbed from 32 copies of the lowest tops. DFT tried 3 of the lowest paths, and a lower one may exist. Moves between sites and conformers are taken to be faster than the step. One calculator jumped between all these structures, which is the likely cause of any warning on its trajectory's energy.", "known_errors": ["Against 15 barriers of small molecules on Ru, Rh, Ir and NiAl, derived from measurements (three are those of functionals that match molecular beams, one of them RPBE), the mean absolute error was 0.41 eV (46% of the mean size) in rev-vdW-DF2, 0.50 (55%) in r²SCAN+rVV10, 0.35 (39%) in optB88-vdW and 0.16 (18%) in RPBE. On average rev-vdW-DF2 put the 7 from the gas 0.56 eV (77%) too low, the 5 splittings on the surface 0.29 eV (31%) too low and the 3 recombinations 0.28 eV (22%) too high. In rev-vdW-DF2, 29 differences between them of over 0.2 eV (0.87 on average) were 58% off, and 86% had the right sign. So rev-vdW-DF2 missed our pass mark (0.2 eV and 25%, with differences under 50% off and 85% right in sign). RPBE met it. Trends between faces are barely tested. No measured case had a halogen, a precursor or a large ligand, or was on Mo or a silicide.", "A random 162 steps were searched again on PET-MAD alone, about three times as hard and from another seed. In rev-vdW-DF2 its top was over 0.1 eV lower (about 14% of a typical barrier) in 24, and that much higher in 11. Only 10 of the lower ones were converged saddles that lead to the products, and those were at most 0.5 eV lower.", "As a test of the program alone, VASP made r²SCAN+rVV10 single points on the same structures for 1099 steps of smaller fragments without spin. Its barriers differed from our DFT code's by a mean 0.004 eV (0.6% of their mean size), and by at most 0.03."], "outcome": "The top is a saddle that was converged on DFT's forces, with a negative curvature along its mode. DFT relaxations from its two sides gave the structures before and after it. Those could stop at 0.05 eV/Å, so either may be a shelf and no true minimum.", "top_above_the_reactants_eV": {"rev-vdW-DF2": 1.18, "r²SCAN+rVV10": 1.24, "optB88-vdW": 1.22, "RPBE": 1.46, "range": "0.28 eV, 22% of their mean size (0.06 eV without RPBE)"}, "reaction_energy_eV": {"rev-vdW-DF2": 0.29, "r²SCAN+rVV10": 0.2, "optB88-vdW": 0.37, "RPBE": 0.72, "range": "0.52 eV, 132% of their mean size (0.17 eV without RPBE)", "signs": "agree"}, "rates": {"about": "By transition-state theory, at kT/h over the highest in free energy of the top and the two sides, with no tunnelling, diffusion or count of equivalent paths. Where two fragments meet, a constant is per site, and is to be multiplied by both coverages. The adsorbate's atoms vibrate harmonically on a rigid slab, with imaginary modes and those under 50 cm⁻¹ raised to that, which understates the entropy of what is loosely bound.", "°C": [200, 300, 400], "forward": {"rev-vdW-DF2_zero_point_change_to_the_top_eV": -0.19, "rev-vdW-DF2_prefactor_over_the_top_at_300_°C_per_s": "1.7e+11", "log10_rate_constant_per_s": {"rev-vdW-DF2": [0.6, 2.5, 3.9], "r²SCAN+rVV10": [0.0, 2.0, 3.4], "optB88-vdW": [0.2, 2.1, 3.5], "RPBE": [-2.4, 0.0, 1.7], "range": [3.0, 2.5, 2.2], "range_without_RPBE": [0.6, 0.5, 0.5]}}, "backward": {"rev-vdW-DF2_zero_point_change_to_the_top_eV": -0.06, "rev-vdW-DF2_prefactor_over_the_top_at_300_°C_per_s": "1.3e+13", "log10_rate_constant_per_s": {"rev-vdW-DF2": [4.1, 5.7, 6.9], "r²SCAN+rVV10": [2.6, 4.5, 5.8], "optB88-vdW": [4.6, 6.1, 7.2], "RPBE": [5.7, 7.1, 8.0], "range": [3.1, 2.6, 2.2], "range_without_RPBE": [2.0, 1.6, 1.4]}}}, "in_rev-vdW-DF2": {"apart": {"CH3NC*": "C to 1 Ir", "CH2NC*": "C to 2 Al and 1 Ir; C to 1 Ir", "H*": "H to 1 Ir"}, "along_the_path": {"before": {"eV_against_the_top_on_the_structures_mesh": -1.21, "parting_C3–H4_Å": 1.1, "bonded": "C to 1 Ir"}, "top": {"eV_against_the_top_on_the_structures_mesh": 0.0, "parting_C3–H4_Å": 1.99, "bonded": "C to 1 Ir; H to 1 Ir"}, "after": {"eV_against_the_top_on_the_structures_mesh": -0.22, "parting_C3–H4_Å": 4.46, "bonded": "C to 1 Ir; H to 1 Ir"}}, "at_the_top": {"bonds_to_the_slab_Å": {"C1–Ir(s)": [1.91], "H4–Ir(s)": [1.68]}, "own_bonds_Å": {"C1–N2": 1.21, "N2–C3": 1.32, "C3–H5": 1.09, "C3–H6": 1.09}, "bader_charge_e": -0.3, "bader_charges_e": {"C1": 0.57, "N2": -1.46, "C3": 0.51, "H4": -0.09, "H5": 0.08, "H6": 0.08}, "work_function_eV": {"clean": 5.22, "with_it": 4.6}, "d_band_centre_of_the_bonded_atoms_when_clean_eV": -1.69, "largest_move_of_a_slab_atom_Å": 0.17, "wavenumbers_cm-1": "190i 67 102 156 302 363 401 420 538 616 687 1097 1191 1432 1528 1928 3026 3135", "structure_Å": "C1 0.00 0.00 1.68; N2 -0.68 0.47 2.55; C3 -1.62 1.17 3.15; H4 -2.48 1.76 1.45; H5 -1.38 2.18 3.51; H6 -2.48 0.65 3.57; Ir(s) 0.63 -0.45 -0.07; Ir(s) -2.83 2.00 -0.17"}}, "run_times": ["a search for a fragment's poses with the learned potential PET-MAD (70 atoms): 373 s on 16 vCPUs (AMD EPYC).", "a search for a step's saddles with the learned potential PET-MAD (70 atoms): 679 s on 16 vCPUs (AMD EPYC).", "rev-vdW-DF2 search for a saddle and its ends in our DFT code, with the learned potential PET-MAD choosing the steps (70 atoms): 672 s on 16 vCPUs (AMD EPYC).", "rev-vdW-DF2 relaxation of a slab in our DFT code (64 atoms): 18 s on 16 vCPUs (AMD EPYC).", "rev-vdW-DF2 single point on a slab in our DFT code, with a search for lower electronic states, 3 runs (64 to 70 atoms): 13 to 563 s each on 16 vCPUs (AMD EPYC, Intel Xeon).", "r²SCAN+rVV10 single point on a slab in our DFT code, with a search for lower electronic states, 2 runs (64 to 70 atoms): 79 to 154 s each on 16 vCPUs (AMD EPYC, Intel Xeon).", "optB88-vdW single point on a slab in our DFT code, with a search for lower electronic states, 2 runs (64 to 70 atoms): 30 to 39 s each on 16 vCPUs (AMD EPYC).", "RPBE single point on a slab in our DFT code, with a search for lower electronic states, 2 runs (64 to 70 atoms): 19 to 29 s each on 16 vCPUs (AMD EPYC).", "searches for saddles and their ends with a learned potential, and not DFT (70 atoms): 6 s on one shared H100.", "rev-vdW-DF2 force constants of an adsorbate by finite differences in our DFT code (70 atoms): 550 s on 16 vCPUs (Intel Xeon)."]}